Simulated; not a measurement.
{"formula": "SrCaGa2N2", "space_group": "P4mm", "property": "Bader charges", "method": {"name": "r²SCAN, with Bader's analysis of the density", "program": "our DFT code", "known_error": "In our tests on over 100 crystals, our DFT code's and VASP's mean charges of an element differed by 0.01 e in the median, and by about 0.3 e at most, in perchlorates, where our DFT code's match a calculation with all the electrons."}, "notes": ["Sites are numbered by element in the order of the structure's list, and are given only where an element's atoms differ by 0.05 e or more.", "A Bader charge is not an oxidation state: in a salt it's usually smaller, and in an alloy it also counts how the atoms share the space.", "Our own script averages the atoms' charges, and gives any maximum of the density on a bond between two like atoms of a non-metal or metalloid to those atoms.", "Electrons between the atoms, as in an electride, count as an atom's unless the density has a maximum there."], "structure": {"cell": {"a": 3.691, "c": 7.627}, "sites": [["Sr", "1a", 0, 0, 0], ["Ca", "1b", 0.5, 0.5, 0.3066], ["Ga", "1a", 0, 0, 0.5709], ["Ga", "1b", 0.5, 0.5, 0.7326], ["N", "1a", 0, 0, 0.3299], ["N", "1b", 0.5, 0.5, 0.9745]], "relaxed_in": "r²SCAN", "starting_structure": "a calculated one from the Open Quantum Materials Database"}, "values": {"mean_charges_e": {"Sr": 1.44, "Ca": 1.49, "Ga": 0.3, "N": -1.76}, "charges_of_unlike_sites_e": {"N1": -1.79, "N2": -1.73}, "mean_basin_volumes_Å3": {"Sr": 16.6, "Ca": 13.1, "Ga": 19.1, "N": 18.0}}, "ground_state": {"method": "r²SCAN", "program": "our DFT code", "energy_above_hull_meV_per_atom": 50, "magnetic_order": "none"}, "run_times": {"this_property": ["Our DFT code, r²SCAN single point with Bader charges (6 atoms, 968 k-points): 16 s on 4 vCPUs (AMD EPYC)."]}}